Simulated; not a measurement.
{"formula": "Ba2YBiO6", "space_group": "C2/m", "property": "lattice thermal conductivity", "of": {"temperature_K": 300}, "method": {"name": "the phonons' Boltzmann equation with three-phonon, four-phonon and isotope scattering, and wave-like tunnelling between branches, on forces from r²SCAN", "program": "The DFT code, phono3py 4.13 and FourPhonon 1.3, with our own scripts for the force constants", "known_error": "In our test of r²SCAN near 300 K on 7 crystals with such strongly damped phonons, it was typically a factor of 1.4 from the measured value, and mostly too low."}, "notes": ["The crystal is taken as perfectly ordered, and any mixing of its elements on one kind of site, as in a solid solution, would usually lower the conductivity, and greatly if their masses differ widely.", "The conductivity is a mean over directions, for the perfect lattice as it is at 0 K, whether or not that survives to this temperature.", "The force constants were fitted to the forces in 142 randomly displaced supercells, with Born charges found by perturbation theory with r²SCAN.", "The strongest bonds set the cubic forces' share, which says little of a loosely held atom.", "The carriers' medians are weighted by the heat that each mode carries, and that of the free path needn't be the product of the other two. These medians follow whichever modes still carry the heat, so more scattering can raise them.", "Branches are counted from the lowest at each wavevector.", "The phonons' mesh has 990 wavevectors, and a listed mode's share of the heat is that of all its equivalent wavevectors together. The modes nearest Γ also stand for the longer waves that the mesh misses, so their shares, and those of the lowest frequencies, depend on the mesh. The four-phonon rates are sampled at random, so the lifetime and share of a mode that is scattered mostly that way can be far off.", "Tunnelling between branches is in the conductivity, and is left out of the shares of the heat and of the medians.", "An element's sites are numbered in the order in which the structure lists them.", "Wavevectors q are in the reciprocal axes of the conventional cell.", "The vibrations are calculated without spin–orbit coupling, which can shift them with such heavy atoms.", "The remaining notes are on the crystal's structure and ground state.", "The gap in r²SCAN is typically 20 to 30% too narrow, by our tests."], "caution": "Some of these results are doubtful; see the notes after them.", "values": {"conductivity_W_per_m_K": 1.7, "conductivity_by_axis_W_per_m_K": {"a": 1.5, "b": 1.7, "c": 1.8}, "principal_conductivities_W_per_m_K": [1.5, 1.7, 1.8], "isotopically_pure_conductivity_W_per_m_K": 1.7, "conductivity_in_100_nm_grains_W_per_m_K": 1.5, "conductivity_by_axis_within_one_100_nm_grain_W_per_m_K": {"a": 1.4, "b": 1.6, "c": 1.6}, "frequency_below_which_heat_is_carried_in_100_nm_grains_cm-1": {"50%": 86, "90%": 282}, "percent_of_heat_by_the_lowest_three_branches_in_100_nm_grains": 45, "lattice_thermal_diffusivity_mm2_per_s": 0.76, "isochoric_heat_capacity_MJ_per_m3_K": 2.21, "heat_carriers": {"median_free_path_nm": 2.6, "median_speed_km_per_s": 2.0, "median_lifetime_ps": 1.6, "percent_of_heat_capacity_that_carries_half_the_heat": 5.4}, "frequency_below_which_heat_is_carried_cm-1": {"50%": 76, "90%": 273}, "percent_of_heat_by_frequency_cm-1": {"0 to 50": 30, "50 to 100": 27, "100 to 150": 19, "150 to 200": 6, "200 to 250": 6, "250 to 300": 5, "300 to 350": 3, "350 to 400": 2, "over 400": 3}, "percent_of_heat_by_branch": {"1": 15, "2": 24, "3": 10, "4": 3, "5": 2, "6": 2, "7 to 30": 44}, "modes_that_carry_the_most_heat": [{"branch": 3, "at": "q = (0, 0, 1/9)", "equivalent_wavevectors": 2, "frequency_cm-1": 41, "speed_km_per_s": 5.3, "lifetime_ps": 12, "percent_of_heat": 2.9}, {"branch": 3, "at": "q = (1/5, 0, −1/9)", "equivalent_wavevectors": 2, "frequency_cm-1": 39, "speed_km_per_s": 5.4, "lifetime_ps": 8.4, "percent_of_heat": 2.0}, {"branch": 2, "at": "q = (1/5, 0, 0)", "equivalent_wavevectors": 2, "frequency_cm-1": 23, "speed_km_per_s": 2.9, "lifetime_ps": 26, "percent_of_heat": 1.8}, {"branch": 2, "at": "q = (0, 0, 1/9)", "equivalent_wavevectors": 2, "frequency_cm-1": 24, "speed_km_per_s": 3.1, "lifetime_ps": 19, "percent_of_heat": 1.6}, {"branch": 3, "at": "q = (0, 1/11, 0)", "equivalent_wavevectors": 2, "frequency_cm-1": 28, "speed_km_per_s": 5.4, "lifetime_ps": 8.9, "percent_of_heat": 1.4}, {"branch": 2, "at": "q = (1/5, 0, −1/9)", "equivalent_wavevectors": 2, "frequency_cm-1": 23, "speed_km_per_s": 3.1, "lifetime_ps": 14, "percent_of_heat": 1.1}, {"branch": 2, "at": "q = (1/5, 1/11, −1/9)", "equivalent_wavevectors": 4, "frequency_cm-1": 26, "speed_km_per_s": 3.0, "lifetime_ps": 6.0, "percent_of_heat": 0.7}, {"branch": 2, "at": "q = (0, 1/11, 1/9)", "equivalent_wavevectors": 4, "frequency_cm-1": 27, "speed_km_per_s": 2.9, "lifetime_ps": 6.1, "percent_of_heat": 0.7}], "heat_capacity_weighted_anharmonic_linewidth_percent_of_frequency": 4.8, "cubic_forces_at_classical_thermal_displacements_percent_of_harmonic": 15, "four_phonon_percent_of_heat_carrying_phonons_scattering": 22, "tunnelling_percent_of_conductivity": 21}, "structure": {"cell": {"a": 10.509, "b": 6.069, "c": 6.102, "beta": 125.39}, "sites": [["Ba", "4i", 0.2494, 0, 0.7468], ["Y", "2a", 0, 0, 0], ["Bi", "2d", 0, 0.5, 0.5], ["O", "4i", 0.2578, 0, 0.2054], ["O", "8j", 0.0277, 0.2566, 0.286]], "relaxed_in": "r²SCAN", "starting_structure": "a guess, made by putting other elements into another crystal's structure, and relaxing or resizing it with learned potentials"}, "ground_state": {"method": "r²SCAN", "program": "dft", "energy_above_hull_meV_per_atom": 0, "magnetic_order": "none"}, "notes_on_the_results": {"notes": ["The direction of the lowest principal value lies 15° from the normal to b and c.", "The conductivity would be 31% higher without four-phonon scattering, and 2% lower in the relaxation-time approximation.", "Our own correction for the longest sound waves, which phono3py's mesh samples poorly, gives 6% of the conductivity.", "The grains' walls are taken to scatter every phonon. The conductivity in grains includes 0.36 W/(m K) of tunnelling, which was calculated again with the walls' scattering added to the modes' widths. The values by axis within one grain include tunnelling.", "Tunnelling isn't calculated again for the mean values without four-phonon scattering and with one isotope of each element, but is held at 0.36 W/(m K).", "By the fitted force constants, the lowest optical mode at Γ is 35 cm⁻¹, with 100% of its kinetic energy on O (100% on O2); and the lowest mode of the waves that double the cell, at the zone-boundary point q = (1, 0, 0), is 29 cm⁻¹, with 53% of its kinetic energy on O (52% on O2) and 47% on Ba. Under 40 cm⁻¹ the fit can be off by tens of cm⁻¹, and can hide a weak instability. A mode can be low because its atoms are heavy, so these shares needn't show which atom is held most loosely.", "At 300 K its phonons are strongly damped. Heat then also shifts their frequencies, which is left out, and can change the value by a third or more.", "A separate calculation of its harmonic spectrum, by frozen waves, found no imaginary mode at its own wavevectors."]}, "run_times": {"this_property": ["Drawing of randomly displaced supercells: 2 s on 4 vCPUs (AMD EPYC).", "r²SCAN single point, 120 runs: from 10 s (30 atoms, 4 k-points) to 29 s (40 atoms, 2×2×2 k-mesh) on 4 vCPUs (Intel Xeon), summing to 40 min.", "r²SCAN single point, 26 runs (50 atoms): from 6 s (9 k-points) to 23 s (2×2×2 k-mesh) on 16 vCPUs, summing to 5.1 min.", "r²SCAN DFPT permittivity and Born charges with their ground state (10 atoms, 105 k-points, further k-points of its own for the field's response): 10 s on 16 vCPUs (AMD EPYC).", "phono3py and FourPhonon, phonon Boltzmann transport with three-phonon scattering and randomly sampled four-phonon processes, after a fit of force constants to given forces (10 atoms, 990 three-phonon q-points): 5.2 min on 16 vCPUs (AMD EPYC).", "Together these used 5.4 vCPU-hours."]}}